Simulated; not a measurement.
{"formula": "LiVSi2O6", "space_group": "C2/c", "property": "band gap and magnetic moments under pressure", "method": {"name": "r²SCAN+U (U = 1 eV on V), from cells of slightly less and more volume with the shape and atoms relaxed, at 0 K", "program": "dft", "known_error": "In our tests of r²SCAN on nine mostly stiff crystals without moments, the gap's dE/d ln V was on average 1.0 eV from the measured one and its dE/dP 7 meV per GPa, though a soft crystal's error per GPa can be many times that, and those tests say nothing of a magnet's slopes."}, "notes": ["The remaining notes are on the crystal's structure and ground state.", "In our tests on oxides, the gap in r²SCAN with a U missed measured ones by 0.5 eV on average, and was about as often too wide as too narrow.", "r²SCAN+U can choose the wrong magnetic order, or give one to a crystal that really has none."], "caution": "Some of these results are doubtful; see the notes after them.", "structure": {"cell": {"a": 9.647, "b": 8.597, "c": 5.32, "beta": 109.63}, "sites": [["Li", "4e", 0, 0.2402, 0.25], ["V", "4e", 0, 0.5933, 0.25], ["Si", "8f", 0.2025, 0.0909, 0.7289], ["O", "8f", 0.1176, 0.4122, 0.1581], ["O", "8f", 0.1288, 0.2597, 0.6675], ["O", "8f", 0.1444, 0.0007, 0.4425]], "relaxed_in": "r²SCAN+U (U = 1 eV on V)", "starting_structure": "a measured one from the Crystallography Open Database"}, "values": {"gap_slope_with_pressure_meV_per_GPa": 4.7, "gap_slope_with_log_volume_eV": -0.62, "least_direct_gap_slope_with_log_volume_eV": -0.53, "log_moment_slope_with_log_volume": 0.18, "hydrostatic_bulk_modulus_GPa": 131}, "ground_state": {"method": "r²SCAN+U", "program": "dft", "energy_above_hull_meV_per_atom": 0, "band_gap_eV": 1.83, "magnetic_order": "antiferromagnetic"}, "notes_on_the_results": {"notes": ["With 2% less and more volume (steps of 0.02 in ln V), and the shape and atoms relaxed, in the same magnetic order, the pressure changes by +2.70 and −2.55 GPa, which is a bulk modulus of 131 GPa. Each 1% of volume changes a by 0.38%, b by 0.37% and c by 0.30%, and the angles too.", "The r²SCAN+U gap changes by +12 meV when squeezed and by −13 meV when stretched, so dE/d ln V is −0.62 eV and dE/dP is 4.7 meV per GPa.", "The least direct gap changes by +10 meV when squeezed and by −12 meV when stretched, so its dE/d ln V is −0.53 eV and its dE/dP is 4.1 meV per GPa.", "The integral of the spin density's size, which is 0.21 μB per atom, changes by −0.36% when squeezed and by +0.36% when stretched, so d ln m/d ln V is 0.18.", "A slope of under 1 eV in the volume is within the method's error, so even its sign is unsure."]}, "run_times": {"this_property": ["r²SCAN+U relaxation in a fixed cell, 9 runs (20 atoms, 175 k-points, spin-polarised): from 47 s (2 steps) to 2.4 min (7 steps) on 16 vCPUs (AMD EPYC), summing to 11 min.", "r²SCAN+U single point with band energies, 3 runs (20 atoms, 175 k-points, spin-polarised): from 26 s (bands at 36 k-points) to 34 s (bands at 57 k-points) on 16 vCPUs (AMD EPYC), summing to 90 s.", "Together these used 3.4 vCPU-hours."]}}